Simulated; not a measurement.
{"formula": "TaB", "space_group": "Cmcm", "property": "Raman spectrum", "method": {"name": "harmonic modes at Γ, from force constants by perturbation theory in r²SCAN", "program": "The DFT code, with our own scripts for the modes and their symmetries", "known_error": "In our tests on 8 metals, half of 23 measured Raman lines were met within 2.1%, but three were 13 to 15% off."}, "notes": ["The lines' areas aren't calculated.", "The k-points can move a metal's low modes far: in our tests a denser mesh raised one by half in one metal, and made a large imaginary one real in another.", "The values leave out spin–orbit coupling."], "caution": "Some of these results are doubtful; see the notes after them.", "values": {"lines_allowed_by_symmetry": 6, "strongest_line_cm-1": null, "strongest_line_percent_of_area": null, "strongest_line_efficiency_1e-9_per_cm_per_sr": null, "total_efficiency_1e-9_per_cm_per_sr": null, "lines": [{"frequency_cm-1": 168, "symmetry": "B1g", "kinetic_energy_and_motion": "Ta 99%"}, {"frequency_cm-1": 171, "symmetry": "B3g", "kinetic_energy_and_motion": "Ta 99%"}, {"frequency_cm-1": 216, "symmetry": "Ag", "kinetic_energy_and_motion": "Ta 100%"}, {"frequency_cm-1": 558, "symmetry": "Ag", "kinetic_energy_and_motion": "B 100%; stretches B–B"}, {"frequency_cm-1": 591, "symmetry": "B1g", "kinetic_energy_and_motion": "B 99%"}, {"frequency_cm-1": 595, "symmetry": "B3g", "kinetic_energy_and_motion": "B 99%; stretches B–B"}], "optical_modes_by_where_symmetry_allows_them": {"Raman": "2Ag + 2B1g + 2B3g", "infrared": "B1u + B2u + B3u"}}, "structure": {"cell": {"a": 3.279, "b": 8.683, "c": 3.155}, "sites": [["Ta", "4c", 0, 0.1455, 0.25], ["B", "4c", 0, 0.44, 0.25]], "relaxed_in": "r²SCAN", "starting_structure": "a measured one from the Crystallography Open Database"}, "ground_state": {"method": "r²SCAN", "program": "dft", "energy_above_hull_meV_per_atom": 0, "magnetic_order": "none"}, "notes_on_the_results": {"notes": ["In r²SCAN the crystal has no gap, so any laser would be in resonance.", "A separate calculation of its harmonic spectrum, by frozen waves, found no imaginary mode at its own wavevectors."]}, "run_times": {"this_property": ["r²SCAN DFPT Γ-point phonons with their ground state (4 atoms, 4,500 k-points): 1.9 min on 16 vCPUs (AMD EPYC)."]}}